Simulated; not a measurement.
{"material": "amorphous SiO₂/largely crystalline HfO₂ with an oxide layer of 75% Sn and 25% Ti", "family": "dipole layers between amorphous silica and largely crystalline hafnia", "design": {"dopant": "Ti", "codopant": "Sn", "share": 75}, "added_cations_1e14_per_cm2": {"Sn": 5.44, "Ti": 1.81}, "method": "Learned potentials made this structure. NEP89 quenched the two films, and PET-MAD relaxed them, and then, with every mass set to 25 u, melted the middle of the stack at 5000 K, held it at 3200 K for 4.5 ps, cooled it to 1400 K in 9 ps and then to 100 K, and relaxed it. r²SCAN at 500 eV (PAW, Γ point, dipole correction) then relaxed it for up to 12 steps, towards 0.12 eV/Å. Atoms tagged 0 stayed where the potentials put them, and those tagged 2 moved as one body. The undoped stacks' and crystalline oxides' values were calculated beforehand in the DFT code, with the same PAW files. A threshold shift is the vacuum step of a blank, which is the same stack with a layer of HfO₂, less this stack's.", "check_against_measurements": "This method missed its check: for six elements, differences between mean shifts were 0.32 V off, where 0.25 was allowed and predicting no change gives 0.44. That supports a large change's direction, and not its size. The other quantities are unchecked. No measured shift was compared for Sn. Measured with Ti alone, in other stacks: about +0.25 V for 1 nm of its oxide (Maeng et al., Applied Physics Letters 96, 082905, 2010).", "limits": "There is no silicon channel, gate metal or fixed charge, and the layer was put at the interface by hand. The potentials have no explicit long-range electrostatics. PET-MAD's energies favour large dipoles more than r²SCAN's do, so it probably exaggerates differences between layers. The slab's free faces can set its gap. The melt's height is fixed by an assumed volume for each oxide, which the added thickness mostly repeats.", "note": "This is one small glass. Its step scatters from glass to glass by 0.6 to 1.2 V, depending on the layer, so only the mean of many is a prediction. A state's shares are as the DFT code divides it among the atoms, and another division would give other shares.", "zero_of_the_shifts": "The blank only adds HfO₂ to HfO₂, which should shift nothing, yet its vacuum step lies 0.26 ± 0.05 V from that of the stack with no layer, for an unknown cause. So the zero of these shifts is unsure by about that much, and those from the blank were mostly more negative than the measured ones. This layer's mean shift is negative from the blank and positive from the stack with no layer, so the calculation doesn't show which way it moves a threshold.", "threshold_shift_of_all_cells_V": {"mean": -0.177, "standard_error": 0.064, "cells": 120, "mean_from_the_stack_with_no_layer": 0.059}, "r2SCAN": {"vacuum_step_hafnia_less_silica_eV": -2.51, "slab_gap_eV": 1.513, "highest_filled_state_shares": {"Si": 0.01, "O": 0.96, "Hf": 0.01, "Sn": 0.02, "Ti": 0.0}, "lowest_empty_state_shares": {"Si": 0.0, "O": 0.49, "Hf": 0.02, "Sn": 0.42, "Ti": 0.07}, "threshold_shift_V": 0.593, "largest_force_left_eV_per_angstrom": 1.188, "dopants": {"Sn": {"effective_coordination_number": 5.08, "oxygen_bond_angstrom": 2.043, "share_of_its_oxygens_on_Si": 0.33, "share_of_its_oxygens_on_Hf": 0.46}, "Ti": {"effective_coordination_number": 3.91, "oxygen_bond_angstrom": 1.857, "share_of_its_oxygens_on_Si": 0.12, "share_of_its_oxygens_on_Hf": 0.38}}, "Si_O_Si_bridges": 43, "oxygens_on_one_Si": 10, "O_O_bonds": 0}, "structure_from_the_learned_potentials": {"cell_angstrom": [10.5, 10.5, 29.0], "elements": "Si Si O O Si O Si O O O O O Si O O O Si O O O O Si O O Si O O O O O Si O O O O O O Si O O Si O O O Si O O O O O O Si O Si O O O Si O Si Si O Si Si Si Si Si O Si O Si O O O O Hf O Hf O O Hf O O Hf Hf Hf O Hf Hf O Hf O O O O O O O O Hf Hf O O O Hf Hf O Hf O O O O O Hf O O Hf Hf O O O Hf O O O O O Hf O O O Hf Hf O O O O Hf Hf Hf O O O O O Sn O O O O Ti O O Sn O Sn Sn O O O O Ti O Sn Sn O O O", "tags": "111011001010100101001111001110011000111011100111001000000111101000000110222122221111121121111222212122212212221121122211112111211122212211212121111111111111111111111111", "positions_angstrom": [[2.538, 8.031, 10.953], [0.589, 5.994, 10.128], [9.846, 7.093, 9.967], [8.092, 8.083, 7.715], [0.313, 3.205, 8.964], [9.16, 8.041, 12.741], [3.524, 4.917, 7.74], [3.116, 3.634, 6.796], [1.727, 9.355, 10.34], [4.098, 6.416, 5.248], [4.436, 3.158, 11.348], [0.769, 2.7, 5.819], [2.284, 8.702, 15.914], [2.774, 8.664, 6.218], [2.64, 6.227, 7.381], [7.647, 1.449, 9.685], [5.498, 5.743, 5.88], [0.684, 4.793, 9.014], [1.29, 6.825, 5.292], [4.812, 10.078, 5.812], [3.979, 8.648, 10.402], [4.506, 4.614, 10.624], [1.972, 6.782, 10.118], [3.32, 0.877, 10.552], [6.309, 0.128, 6.006], [5.06, 5.32, 7.387], [2.396, 4.016, 16.56], [4.001, 5.667, 11.699], [3.539, 4.582, 9.314], [6.863, 2.955, 7.45], [2.055, 2.389, 6.775], [5.149, 2.05, 9.122], [5.121, 6.996, 16.395], [10.346, 6.828, 7.634], [1.585, 2.335, 8.333], [8.13, 5.674, 8.728], [7.681, 4.525, 15.0], [7.384, 0.61, 11.08], [2.617, 7.643, 12.513], [6.619, 6.899, 5.824], [9.825, 3.953, 11.622], [10.326, 2.854, 10.47], [7.313, 7.002, 11.162], [3.594, 10.123, 8.247], [2.75, 7.057, 5.987], [8.372, 4.516, 11.143], [6.009, 4.953, 10.148], [7.599, 7.591, 15.3], [6.418, 1.572, 5.247], [9.166, 7.465, 5.392], [8.113, 1.151, 12.398], [3.431, 10.082, 6.641], [10.021, 4.987, 5.882], [7.791, 7.989, 6.107], [2.642, 0.963, 6.277], [6.151, 4.342, 5.273], [6.517, 0.387, 7.591], [3.718, 6.524, 13.047], [1.109, 9.006, 14.853], [3.167, 9.962, 9.802], [4.675, 1.733, 10.648], [9.66, 3.036, 7.802], [7.478, 5.584, 10.319], [9.029, 7.041, 8.554], [10.364, 6.546, 6.022], [6.956, 3.012, 5.816], [6.589, 1.735, 8.477], [8.534, 3.008, 5.42], [9.867, 3.431, 6.228], [0.353, 5.223, 11.527], [7.737, 8.36, 12.028], [7.341, 9.453, 5.554], [5.966, 7.31, 23.747], [8.358, 9.059, 21.74], [3.159, 0.309, 23.694], [5.475, 3.757, 18.316], [5.637, 2.06, 21.936], [9.775, 0.306, 22.225], [5.966, 0.31, 23.747], [3.109, 9.06, 21.737], [0.452, 7.339, 17.849], [6.988, 7.223, 19.949], [6.775, 5.529, 17.932], [3.043, 1.914, 19.566], [0.682, 3.544, 17.654], [7.11, 9.059, 23.324], [1.814, 7.464, 19.475], [8.335, 2.138, 19.589], [4.524, 7.31, 22.22], [9.046, 10.212, 14.991], [3.065, 9.091, 19.598], [9.753, 9.08, 18.15], [4.269, 0.284, 20.178], [5.637, 5.559, 21.935], [3.108, 2.06, 21.738], [0.717, 0.306, 23.75], [3.108, 5.563, 21.738], [4.261, 3.739, 20.057], [8.407, 3.81, 23.699], [8.193, 5.571, 19.643], [1.862, 5.556, 23.325], [5.966, 3.81, 23.749], [0.387, 9.058, 21.937], [1.746, 0.197, 19.81], [7.111, 5.559, 23.325], [1.862, 2.057, 23.325], [9.66, 4.372, 16.525], [7.111, 2.058, 23.325], [0.716, 3.807, 23.753], [3.157, 3.809, 23.693], [4.455, 9.166, 18.142], [1.719, 9.338, 17.414], [8.358, 2.06, 21.741], [5.57, 7.318, 18.44], [4.478, 1.866, 18.126], [3.158, 7.31, 23.696], [9.774, 7.307, 22.225], [4.525, 3.81, 22.221], [9.553, 0.29, 20.098], [1.788, 3.561, 19.55], [9.478, 3.898, 20.085], [2.618, 5.464, 19.635], [0.386, 5.557, 21.938], [6.756, 2.361, 17.33], [6.811, 9.143, 13.242], [9.074, 6.428, 18.057], [0.386, 2.058, 21.94], [5.852, 0.187, 17.79], [7.0, 3.702, 19.669], [6.908, 8.818, 18.033], [0.718, 7.307, 23.75], [1.863, 9.056, 23.324], [9.774, 3.807, 22.226], [8.293, 2.073, 15.259], [8.407, 7.31, 23.7], [8.407, 0.308, 23.698], [5.094, 4.082, 16.223], [8.275, 8.924, 19.572], [4.526, 0.311, 22.222], [0.36, 0.278, 18.387], [5.636, 9.06, 21.934], [4.289, 7.366, 20.09], [8.358, 5.561, 21.74], [9.542, 7.329, 20.19], [7.148, 0.464, 19.299], [2.636, 2.075, 15.693], [4.066, 5.528, 18.224], [1.025, 5.465, 18.313], [0.542, 2.479, 15.638], [9.768, 1.998, 18.165], [6.567, 3.093, 15.541], [2.222, 7.133, 16.507], [6.221, 10.195, 15.799], [5.672, 8.359, 14.982], [7.755, 9.53, 10.872], [3.61, 5.592, 16.135], [9.674, 8.446, 14.613], [5.09, 7.194, 13.505], [5.772, 0.786, 11.342], [9.862, 3.464, 13.139], [10.071, 6.982, 15.877], [9.558, 3.268, 14.953], [3.138, 5.579, 14.214], [8.253, 5.972, 16.285], [7.43, 0.507, 14.189], [3.716, 9.118, 15.344], [1.837, 1.69, 17.753], [5.96, 1.958, 14.328]]}, "structure_after_r2SCAN": {"cell_angstrom": [10.5, 10.5, 29.0], "elements": "Si Si O O Si O Si O O O O O Si O O O Si O O O O Si O O Si O O O O O Si O O O O O O Si O O Si O O O Si O O O O O O Si O Si O O O Si O Si Si O Si Si Si Si Si O Si O Si O O O O Hf O Hf O O Hf O O Hf Hf Hf O Hf Hf O Hf O O O O O O O O Hf Hf O O O Hf Hf O Hf O O O O O Hf O O Hf Hf O O O Hf O O O O O Hf O O O Hf Hf O O O O Hf Hf Hf O O O O O Sn O O O O Ti O O Sn O Sn Sn O O O O Ti O Sn Sn O O O", "tags": "111011001010100101001111001110011000111011100111001000000111101000000110222122221111121121111222212122212212221121122211112111211122212211212121111111111111111111111111", "positions_angstrom": [[2.52, 8.001, 10.873], [0.568, 5.986, 10.092], [9.839, 7.099, 9.966], [8.092, 8.083, 7.715], [0.316, 3.187, 8.938], [9.238, 7.96, 12.509], [3.524, 4.917, 7.74], [3.116, 3.634, 6.796], [1.736, 9.349, 10.306], [4.098, 6.416, 5.248], [4.462, 3.084, 11.391], [0.769, 2.7, 5.819], [2.361, 8.567, 15.707], [2.774, 8.664, 6.218], [2.64, 6.227, 7.381], [7.707, 1.458, 9.638], [5.498, 5.743, 5.88], [0.656, 4.778, 9.004], [1.29, 6.825, 5.292], [4.812, 10.078, 5.812], [3.977, 8.586, 10.358], [4.497, 4.491, 10.564], [1.953, 6.759, 10.046], [3.405, 0.789, 10.627], [6.309, 0.128, 6.006], [5.06, 5.32, 7.387], [2.148, 4.069, 16.435], [3.897, 5.579, 11.546], [3.519, 4.466, 9.281], [6.863, 2.955, 7.45], [2.055, 2.389, 6.775], [5.171, 2.029, 9.167], [5.162, 6.726, 16.096], [10.346, 6.828, 7.634], [1.585, 2.335, 8.333], [8.13, 5.674, 8.728], [7.418, 4.336, 14.748], [7.486, 0.545, 10.969], [2.583, 7.593, 12.438], [6.619, 6.899, 5.824], [9.831, 3.935, 11.544], [10.343, 2.814, 10.453], [7.284, 6.924, 11.06], [3.594, 10.123, 8.247], [2.75, 7.057, 5.987], [8.36, 4.463, 11.119], [6.004, 4.832, 10.119], [7.685, 7.36, 15.014], [6.418, 1.572, 5.247], [9.166, 7.465, 5.392], [8.295, 0.983, 12.299], [3.431, 10.082, 6.641], [10.021, 4.987, 5.882], [7.791, 7.989, 6.107], [2.642, 0.963, 6.277], [6.151, 4.342, 5.273], [6.517, 0.387, 7.591], [3.659, 6.426, 12.876], [1.115, 8.812, 14.734], [3.194, 9.934, 9.789], [4.743, 1.665, 10.688], [9.66, 3.036, 7.802], [7.454, 5.499, 10.25], [9.029, 7.041, 8.554], [10.364, 6.546, 6.022], [6.956, 3.012, 5.816], [6.589, 1.735, 8.477], [8.534, 3.008, 5.42], [9.867, 3.431, 6.228], [0.335, 5.217, 11.507], [7.79, 8.272, 11.82], [7.341, 9.453, 5.554], [6.043, 7.06, 23.362], [8.436, 8.808, 21.354], [3.236, 0.059, 23.309], [5.549, 3.593, 18.049], [5.714, 1.809, 21.55], [9.853, 0.055, 21.84], [6.043, 0.06, 23.362], [3.186, 8.81, 21.352], [0.369, 7.119, 17.521], [6.997, 7.009, 19.616], [6.697, 5.253, 17.694], [3.021, 1.721, 19.282], [0.431, 3.463, 17.894], [7.187, 8.808, 22.939], [1.766, 7.411, 19.122], [8.204, 1.823, 19.172], [4.601, 7.059, 21.835], [9.094, 9.997, 14.908], [3.078, 8.946, 19.223], [9.76, 8.851, 17.757], [4.354, 0.128, 19.701], [5.714, 5.308, 21.55], [3.185, 1.81, 21.352], [0.794, 0.056, 23.365], [3.185, 5.312, 21.353], [4.447, 3.254, 19.656], [8.484, 3.56, 23.314], [8.156, 5.367, 19.293], [1.939, 5.306, 22.94], [6.043, 3.56, 23.363], [0.464, 8.808, 21.552], [1.763, 0.033, 19.495], [7.188, 5.308, 22.94], [1.939, 1.807, 22.94], [9.859, 3.9, 16.089], [7.188, 1.808, 22.94], [0.793, 3.557, 23.368], [3.234, 3.559, 23.308], [4.484, 8.859, 17.797], [1.881, 9.372, 17.137], [8.435, 1.81, 21.355], [5.575, 7.067, 18.115], [4.135, 1.414, 17.43], [3.235, 7.059, 23.311], [9.851, 7.057, 21.84], [4.602, 3.56, 21.836], [9.594, 0.049, 19.707], [1.923, 3.502, 19.416], [9.599, 3.633, 19.531], [2.621, 5.503, 19.354], [0.463, 5.307, 21.553], [6.662, 1.994, 17.262], [6.857, 8.992, 13.056], [9.062, 6.004, 17.591], [0.463, 1.807, 21.555], [5.858, -0.148, 17.511], [7.09, 3.493, 19.426], [6.94, 8.553, 17.669], [0.795, 7.057, 23.365], [1.94, 8.806, 22.939], [9.851, 3.556, 21.841], [8.374, 1.876, 15.089], [8.484, 7.059, 23.314], [8.485, 0.058, 23.312], [4.813, 3.594, 15.956], [8.281, 8.715, 19.221], [4.603, 0.06, 21.837], [0.334, 0.064, 18.056], [5.714, 8.81, 21.549], [4.233, 7.085, 19.719], [8.435, 5.311, 21.355], [9.56, 7.069, 19.732], [7.165, 0.078, 19.079], [2.854, 2.257, 15.995], [4.049, 5.286, 17.946], [0.909, 5.36, 18.23], [1.182, 1.765, 14.93], [9.624, 1.7, 17.723], [6.607, 2.806, 15.298], [2.263, 7.023, 16.39], [6.262, 9.979, 15.545], [5.726, 8.139, 14.715], [7.816, 9.465, 10.7], [3.584, 5.448, 15.893], [9.731, 8.258, 14.379], [5.091, 7.001, 13.283], [5.896, 0.737, 11.334], [9.865, 3.426, 13.076], [10.185, 6.654, 15.49], [9.998, 2.663, 14.746], [3.041, 5.478, 14.035], [8.401, 5.658, 15.758], [7.52, 0.272, 14.0], [3.782, 8.914, 15.082], [1.608, 1.746, 17.634], [6.028, 1.72, 14.085]]}, "run_times": ["melt and quench of 2 cells with the learned potential PET-MAD, 64 runs (168 atoms): 2,033 to 5,583 s each on 4 vCPUs (AMD EPYC, Intel Xeon).", "r²SCAN relaxation, 127 runs (168 atoms): 109 to 1,089 s each on 16 vCPUs (AMD EPYC, Intel Xeon).", "HSE06 single point, 3 runs (168 atoms): 490 to 1,494 s each on 16 vCPUs (AMD EPYC, Intel Xeon)."]}